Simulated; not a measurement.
{"formula": "InGa3N4", "space_group": "P-43m", "property": "point defect", "of": {"defect": "N on Ga's site"}, "method": {"name": "r²SCAN supercell at one k-point, searched from several starting structures in PBEsol, corrected for its size, and set against HSE06's band edges", "program": "VASP 6.6.1, with our DFT code for the band edges and the permittivity, and pydefect 0.10.1 for the correction", "known_error": "This sort of defect wasn't checked systematically, but donors' levels deeper than 0.1 eV were 0.4 eV from measured ones on average, and anion vacancies' 0.6 eV; formation energies were 0.5 eV off for Schottky and Frenkel pairs, nearly all in halides, and a like calculation of neutral oxygen vacancies was 0.8 eV off."}, "notes": ["The remaining notes are on the crystal's structure and ground state.", "The gap in r²SCAN is typically 20 to 30% too narrow, by our tests."], "caution": "Some of these results are doubtful; see the notes after them.", "structure": {"cell": {"a": 4.623}, "sites": [["In", "1a", 0, 0, 0], ["Ga", "3c", 0, 0.5, 0.5], ["N", "4e", 0.2645, 0.2645, 0.2645]], "relaxed_in": "r²SCAN", "starting_structure": "a calculated one from the Alexandria database"}, "values": {"host_band_gap_eV": 2.14, "stable_charges": null, "transition_levels": [{"charges": "+2/0", "above_valence_band_eV": 0.92, "below_conduction_band_eV": 1.22}, {"charges": "0/-1", "above_valence_band_eV": 1.97, "below_conduction_band_eV": 0.17}], "formation_energy_with_fermi_level_at_valence_band_top_eV": {"+2": 4.7, "+1": 5.71, "0": 6.54, "-1": 8.52}, "formation_energy_with_fermi_level_in_mid_gap_eV": 6.54, "growth_for_these_energies": {"chemical_potentials_from_elements_at_0_K_eV": {"N": -0.2, "Ga": -1.11}, "in_equilibrium_with": ["the phases into which the crystal would decompose, in its place", "elemental In", "solid GaN from the Materials Project", "solid InN from the Materials Project"]}, "unpaired_electrons": {"+2": 0, "0": 0, "-1": 1}, "capture_of_a_carrier": {"charge_before": 2, "captures": "electron", "zero_phonon_line_eV": 1.14, "relaxation_energy_eV": 0.39, "mean_phonon_energy_meV": 59, "huang_rhys_factor": 6.6, "classical_barrier_to_nonradiative_capture_eV": 0.36, "emission_peak_if_radiative_eV": 0.75, "emission_width_at_300_K_eV": 0.4}}, "ground_state": {"method": "r²SCAN", "program": "our DFT code", "energy_above_hull_meV_per_atom": 55, "magnetic_order": "none"}, "notes_on_the_results": {"notes": ["Charges from +2 to −2 were calculated, in a supercell of 72 atoms whose images lie 10.3 Å apart. There, at one mean-value k-point, away from Γ, VASP relaxed 20 defect structures with PBEsol, and then, with r²SCAN, the best at each charge that the defect held. A relaxation stops, often at its first step in the second functional, once it is predicted to gain under 4 meV more in the first or 8 meV in the second, and that gain is counted. One that runs out of steps may have up to 50 meV left. The size correction (after Kumagai and Oba) uses a static permittivity of 11.0.", "Aligned by the mean electrostatic potential, HSE06's valence-band top lies 0.53 eV below r²SCAN's, and its conduction-band bottom 0.24 eV above r²SCAN's, whose gap is 1.37 eV with the supercell's settings. Unless it is said below, a deep level stays put while those edges move, so its depth changes by that edge's shift.", "The level (+2/0) takes more than one electron at once, but there the charge +1 lies 0.08 eV higher, so near that a negative U isn't shown.", "At a charge of +2, it has 3 N at 1.41 Å, where Ga had 4 N at 1.97 Å (of which 1 N is now 2.62 Å away), and lies 0.5 Å off the site. At a charge of 0, it has 2 N at 1.35 Å, where Ga had 4 N at 1.97 Å (of which 2 N are now 2.71 to 3.14 Å away), and lies 1.1 Å off the site. At a charge of −1, with one unpaired electron and 67% of the atoms' spin on one N, it has 2 N at 1.43 Å, where Ga had 4 N at 1.97 Å (of which 2 N are now 2.79 to 3.03 Å away), and lies 1.0 Å off the site.", "By these energies the crystal can't form from N₂ at 1000 K and 1 bar (−1.03 eV for N), so, of the growths that its competing phases allow, the one that needs the least of that gas is taken, whether or not it is the best. These energies put the crystal 55 meV per atom above its competing phases of other formulas, so it is taken as level with them, which narrows the chemical potentials' range or fixes them.", "At a charge of +2 the defect can capture an electron from the conduction-band bottom, which frees 1.14 eV. The atoms then move, by 1.9 amu^½ Å in mass-weighted distance, and give 0.39 eV to phonons, so the emission peaks at 0.75 eV. Of that relaxation, 0.12 eV is the correction for the cell's size, mostly for the ions' polarisation beyond it. The motion and its forces are only those within the cell. By the forces that set off that motion, the phonons' mean energy is 59 meV, and so the Huang–Rhys factor is 6.6. That makes the band 0.36 eV wide at half its height in the cold, and 0.40 eV at 300 K. The two states' parabolas cross 0.36 eV up, which is the classical barrier to capture without light. Any error in HSE06's gap passes into these energies. This capture is at the level (+2/+1), 1.00 eV above the valence-band top and 1.14 eV below the conduction-band bottom. That isn't among the levels above, since the state at a charge of +1 misses being stable by 0.08 eV where it comes nearest. In that state, with one unpaired electron and 67% of the atoms' spin on two N, it has 3 N at 1.47 Å, where Ga had 4 N at 1.97 Å (of which 1 N is now 2.53 Å away), and lies 0.4 Å off the site. Stiff modes rule the phonons' mean energy, so the Huang–Rhys factor is a lower bound. In our tests in GaN, this method's emission peaks were 0.15 to 0.9 eV too low.", "A separate search, for the crystal's doping limits, found this defect lower, with a formation energy at the valence-band top of 4.13 eV at a charge of +3. So which charges are stable isn't settled, nor is any level or energy that this undercuts.", "These numbers aren't settled, and are only for information. The charges that came out stable are +2, 0 and −1.", "With the Fermi level at the valence-band top, the formation energy is 11.84 eV at a charge of −2. By these runs that charge is never stable, and in a larger cell the defect may not keep it.", "No growth is in equilibrium with so unstable a crystal. Its own atoms' chemical potentials are on average 0.05 eV higher than those that are used, and one element's may be many times that, which would shift the formation energies, but not the levels.", "The level (0/−1) lies inside r²SCAN's own conduction band, and would leave the gap if it moved with that edge to HSE06's. Only the nearest neighbours are listed, so longer bonds may be left out."]}, "run_times": {"this_property": ["Our DFT code, r²SCAN single point (8 atoms, 5×5×5 k-mesh): 5 s on 4 vCPUs (Intel Xeon Platinum 8375C).", "Our DFT code, HSE06 single point (8 atoms, 128 k-points): 11 s on 16 vCPUs (AMD EPYC).", "Our DFT code, r²SCAN single point with band energies (8 atoms, 256 k-points, bands at 4 k-points): 3 s on 4 vCPUs (Intel Xeon 6975P-C).", "Our DFT code, r²SCAN DFPT Γ-point phonons, permittivity and Born charges with their ground state (8 atoms, 256 k-points, further k-points of its own for the field's response): 55 s on 4 vCPUs (Intel Xeon 6975P-C).", "pydefect, finite-size charge corrections, 21 runs: 1 to 3 s each on 4 vCPUs (AMD EPYC), summing to 43 s.", "Its runs, timed or not, include those on the perfect crystal, and any on an element, but not those behind its hull of competing phases."]}}